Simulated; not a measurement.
{"formula": "Bi4CoAl7O18", "space_group": "P2", "property": "effective masses", "method": {"name": "r²SCAN+U without spin–orbit coupling or phonons, as the bare bands' conductivity masses, averaged over each edge's carriers at 300 K", "program": "The DFT code and BoltzTraP2 26.3.1"}, "notes": ["A carrier's mass is the harmonic mean over directions.", "The distance to the next band is the least at one k-point, among the states within 0.1 eV of the edge.", "A density-of-states mass gives the effective density of states at 300 K, and can lie under the conductivity mass where a band isn't parabolic.", "Spin–orbit coupling on its heavy atoms can change the masses markedly.", "Coordinates of k are in the reciprocal axes of the conventional cell.", "The remaining notes are on the crystal's structure and ground state.", "In a compound of low-spin Fe, Co or Ni without moments, the gap in r²SCAN+U can be too wide as well as too narrow.", "With spin–orbit coupling a gap in r²SCAN+U is usually too narrow, so it needn't be nearer the real one than the gap without."], "caution": "Some of these results are doubtful; see the notes after them.", "structure": {"cell": {"a": 7.73, "b": 5.703, "c": 8.107, "beta": 90.05}, "sites": [["Bi", "2e", 0.1688, 0, 0.6659], ["Bi", "2e", 0.3299, 0.0018, 0.1652], ["Co", "1a", 0, 0.7473, 0], ["Al", "1a", 0, 0.2658, 0], ["Al", "1d", 0.5, 0.2623, 0.5], ["Al", "1d", 0.5, 0.7411, 0.5], ["Al", "2e", 0.1483, 0.501, 0.338], ["Al", "2e", 0.3516, 0.5025, 0.8383], ["O", "1b", 0, 0.5035, 0.5], ["O", "1c", 0.5, 0.5027, 0], ["O", "2e", 0.1259, 0.7523, 0.2069], ["O", "2e", 0.1272, 0.252, 0.2068], ["O", "2e", 0.1379, 0.4982, 0.9126], ["O", "2e", 0.1429, 0.0056, 0.9315], ["O", "2e", 0.3577, 0.0012, 0.4311], ["O", "2e", 0.3624, 0.502, 0.4127], ["O", "2e", 0.372, 0.2526, 0.7063], ["O", "2e", 0.3729, 0.7512, 0.7064]], "relaxed_in": "r²SCAN+U (U = 2.3 eV on Co)", "starting_structure": "a guess, made by putting other elements into another crystal's structure, and relaxing or resizing it with learned potentials"}, "values": {"electron_mass_mₑ": 1.4, "electron_masses_by_direction_mₑ": {"at 15° from [101]": 1.0, "along b": 1.3, "at 12° from [10−1]": 2.1}, "electron_density_of_states_mass_mₑ": 1.1, "effective_density_of_conduction_states_at_300_K_per_cm3": 3.1e+19, "conduction_bottom_at": "zone-boundary point k = (0, 0.5, 0)", "distance_to_the_next_conduction_band_eV": 0.12, "hole_mass_mₑ": 5.3, "hole_masses_by_direction_mₑ": {"at 11° from a": 3.9, "at 11° from the normal to the ab plane": 4.8, "along b": 9.6}, "hole_density_of_states_mass_mₑ": 7.4, "effective_density_of_valence_states_at_300_K_per_cm3": 5e+20, "valence_top_at": "zone-boundary point k = (0, 0.5, 0.5)", "distance_to_the_next_valence_band_eV": 0.02}, "ground_state": {"method": "r²SCAN+U", "program": "dft", "energy_above_hull_meV_per_atom": 7, "magnetic_order": "none"}, "notes_on_the_results": {"on_the_method": {"known_error": "We have no test on bands as narrow as its holes', whose masses depend strongly on the functional and the U, and whose real carriers often hop as small polarons."}}, "run_times": {"this_property": ["r²SCAN+U single point with band energies, 5 runs (30 atoms, 120 k-points): from 17 s (bands at 48 k-points) to 3.1 min (bands at 320 k-points) on 16 vCPUs, summing to 7.6 min.", "BoltzTraP2, band interpolation and Boltzmann transport (30 atoms, 7 bands, 479 irreducible k-points): 5 s on 4 vCPUs (Intel Xeon).", "Together these used 2.0 vCPU-hours."]}}